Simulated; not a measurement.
{"subject": "A step of wet etching: the Si–O bond of Si(OH)₂–O in the ring Si(OH)₂O(SiH₂O)₃, attacked in water by H₃PO₄ with H₃O⁺, with 3 further water molecules", "context": "The cluster is a free molecule that stands for one site of SiO₂, with no lattice to hold it. The etchant is met in hot phosphoric acid. Clusters and etchants are crossed systematically, so this needn't be a workable etch, and one step's rate isn't a film's etch rate.", "cluster_smiles": "O[Si:1]1(O)O[SiH2]O[SiH2]O[SiH2][O:2]1", "etchant_smiles": "[OH:3]P(O)(O)=O.[OH3+]", "numbered_atoms": "1 is the centre, 2 leaves it, and 3 or an atom like it attacks. Protons on N, O, S and halogens are free to move, so the names are of the starting forms.", "total_charge": 1, "method": {"search": "A learned potential (OrbMol-v2), with a correction for the solvent that we fitted to DFT, searched at random for the complexes, intermediates and saddles, with protons passing directly or by way of the other molecules. It kept only paths on which the named etchant breaks the named bond, though a water may bind the centre too, and which leave the cluster's other bonds whole. So an attack by another of the molecules, on another bond or on a capping group may be faster. Most of that search ran on a quicker network that we taught to copy the potential, which then refined the lowest. All structures are closed shells, so no path by way of radicals, or of the solid's own electrons and holes, was searched.", "structures_and_vibrations": "B3LYP-D4 in PySCF, in a C-PCM continuum of water with SMD's radii (but at least 2 Å for metals), then converged the lowest candidates, followed each saddle downhill to both its ends by relaxations in short steps, and gave the vibrations, by differences of its forces. Its basis is def2-SVP on H to F, and def2-TZVP on heavier atoms without the main groups' f functions, with diffuse functions on N, chalcogens and halogens. Every structure, vibration and energy here is from DFT or beyond. ", "energies": "Final energies are single points by PySCF, in the def2-TZVPD basis with density fitting, in SMD's continuum of water at 25 °C, with SMD18's radii for Br and I and at least 2 Å for each metal. Elements past Kr have def2's scalar-relativistic core potentials, and there is no other relativity, no spin–orbit coupling and no counterpoise correction. The second continuum is C-PCM, with 1.2 times the van der Waals radii (1.32 Å for H, and at least 2.4 Å for metals) and no surface tensions. The values in a vacuum are on the same structures. There most ions with two or more negative charges don't bind their last electrons, which only the basis holds in. CCSD(T) is a composite estimate of its basis limit in a vacuum, with ωB97M-V's solvation energy added: Hartree–Fock in quadruple zeta, MP2's correlation extrapolated from triple and quadruple zeta (both by PySCF), and Psi4's DLPNO-CCSD(T) less its local MP2 in triple zeta, with its normal cut-offs, but for a tight one on pairs and looser ones on triples. The bases are jun-cc-pV(n+d)Z for H, B to F and Al to Cl, cc-pwCVnZ for the d block, and aug-cc-pwCVnZ less its highest diffuse shell for the heavier p block, with core potentials from Cu on. The d block's outer cores and the heavier p block's d shells are correlated, and other cores are frozen. On 14 small reactions of ours, the local approximation was 0.014 eV (0.6% of their mean size) from canonical CCSD(T) on average, and at most 0.04 eV (3%), and bound every complex a little too weakly.", "charges_and_bond_orders": "Charges, Wiberg's bond orders (both in intrinsic atomic orbitals) and frontier levels are ωB97M-V's in SMD. Atoms are numbered by their lines in that point's own structure, and angles are in degrees.", "free_energies": "A free energy adds to each method's energy the zero-point and thermal terms of a rigid rotor and harmonic oscillator, with Grimme's free-rotor entropy for soft modes, at 1 mol/L. Each state is the lowest arrangement that was found for it, with no symmetry number or entropy of conformers, so values are for one bond. Changes of conformer and of hydrogen bonds, the moves of protons away from an intermediate's centre or within the reactants' and products' complexes, and a metal's uptake of water are all taken to be fast.", "barriers_and_rates": "The barrier is the largest rise in free energy along the path, from the separate reactants, their complex, or any intermediate that is reached before that rise's top. B3LYP-D4, with estimated thermal terms, judges which minima off the path are so reached. But where such a minimum seemed deep enough to raise the barrier, and its way in lay within about 30 kJ/mol of that top, ωB97M-V at 25 °C settles it for all methods. Every method's barrier is along the path that is lowest by ωB97M-V, which needn't be its own lowest. Rates are Eyring's, with no tunnelling or recrossing. The continuum is that of pure water at 25 °C at every temperature, which is a rough stand-in for a hot or concentrated bath, and its own entropy is counted in the energy. Bringing molecules together costs a gas's entropy here, so a barrier from the separate reactants probably grows too fast with temperature, by roughly 15 kJ/mol in 100 K, and these rates give no reliable activation energy."}, "known_errors": "These calculations missed their check against measurements, in every method. On 31 measured rates of molecules in water, ωB97M-V's barriers are 13 kJ/mol (17%) off on average, which is over a hundredfold in rate. It orders 49 of 53 clearly different pairs of molecules' rates rightly, but its differences are about as far off as the measured ones are large. Against 19 etch rates of Si, Ge and their compounds, each taken as one site's barrier, it's 27 kJ/mol (30%) off, and orders only 16 of 21 clear pairs rightly, so it doesn't predict selectivities. Its 22 activation energies are 30 kJ/mol (51%) too low on average. No molecule tested an oxidation, fluoride's attack on Si, or any bond of Si or Ge but Si–O, and nothing tested HfO₂, ZrO₂, a low-k film or any III–V compound but AlN. For Si–O bonds, ωB97M-V's barriers are 13 kJ/mol (19%) too high on average for four methylsiloxanes with H₃O⁺ and OH⁻, but 30 (30%) too low against six etch rates of silica. In our own tests, three new searches in place of the one, with an earlier and less thorough way of following them up, moved 102 barriers by 4 kJ/mol (6%) on average, 13 of them by over 10, and by at most 26. Converging and vibrating the structures again in a triple-zeta basis on every atom moved 21 smaller cases' barriers by 1.2 kJ/mol (1.4%) on average, and by at most 4. The forces leave out the grid's response. Adding it, on a finer grid, moved 34 structures' free energies by 0.3 kJ/mol on average (0.4% of a typical barrier), and by at most 3.", "separate_reactants": {"about": "The zero of every level is the cluster alone at 1 mol/L, and the etchant together with its waters at 1 mol/L, each in the continuum. That leaves out the coming together of H₃PO₄ and H₃O⁺ from a dilute bath, whose free energy is +10 kJ/mol by ωB97M-V at 1 mol/L, from three waters round each. The etchant's waters are arranged as in a further search, for forms with fewer hydrogen bonds, whose softer vibrations lower the free energy. ", "cluster": {"centre": "Si2", "centre's_charge": 1.97, "centre's_neighbours": [{"atoms": "Si2–O10", "group": "O(Si), which leaves", "length_ang": 1.622, "bond_order": 0.71, "charge": -1.02, "hydrogen_bonds_accepted": 0}, {"atoms": "Si2–O1", "group": "OH", "length_ang": 1.634, "bond_order": 0.75, "charge": -0.91, "hydrogen_bonds_accepted": 0, "angle_from_the_leaving_atom": 105}, {"atoms": "Si2–O3", "group": "OH", "length_ang": 1.631, "bond_order": 0.76, "charge": -0.91, "hydrogen_bonds_accepted": 0, "angle_from_the_leaving_atom": 111}, {"atoms": "Si2–O4", "group": "O(Si)", "length_ang": 1.618, "bond_order": 0.72, "charge": -1.02, "hydrogen_bonds_accepted": 0, "angle_from_the_leaving_atom": 111}], "highest_filled_eV": -10.744, "lowest_empty_eV": 0.69, "imaginary_modes_counted_as_real_per_cm": ["8i"]}, "etchant_with_its_waters": {"molecules": "H₄PO₄⁺ + 4 H₂O", "highest_filled_eV": -12.009, "imaginary_modes_counted_as_real_per_cm": ["22i"]}}, "mechanism": "associative: the centre takes a new group, and the bond breaks afterwards", "lowest_path_found": [{"point": "the reactants' complex", "molecules": "Si₄H₈O₆ + H₃PO₄ + H₃O⁺ + 3 H₂O", "free_energy_at_25_C_kJ_per_mol": {"ωB97M-V": 37.8, "PBE0-D3(BJ)": 28.8, "r²SCAN-D4": 31.7, "LC-ωPBE-D3(BJ)": 38.1, "ωB97M-V in C-PCM": 51.6}, "energy_without_thermal_terms_by_ωB97M-V_kJ_per_mol": -62.7, "centre": "Si2", "centre's_charge": 1.95, "centre's_neighbours": [{"atoms": "Si2–O10", "group": "O(Si), which leaves", "length_ang": 1.616, "bond_order": 0.74, "charge": -1.01, "hydrogen_bonds_accepted": 0}, {"atoms": "Si2–O1", "group": "OH", "length_ang": 1.633, "bond_order": 0.73, "charge": -0.88, "hydrogen_bonds_accepted": 1, "angle_from_the_leaving_atom": 108}, {"atoms": "Si2–O3", "group": "OH", "length_ang": 1.625, "bond_order": 0.78, "charge": -0.9, "hydrogen_bonds_accepted": 0, "angle_from_the_leaving_atom": 113}, {"atoms": "Si2–O4", "group": "O(Si)", "length_ang": 1.639, "bond_order": 0.7, "charge": -1.01, "hydrogen_bonds_accepted": 1, "angle_from_the_leaving_atom": 109}]}, {"point": "saddle 1", "what": "Between the two ends of its descents, Si2–O15 forms and H35 moves from O17 to O1.", "unstable_mode_per_cm": "93i", "that_mode_mostly_changes": ["Si2–O15"], "free_energy_at_25_C_kJ_per_mol": {"ωB97M-V": 71.0, "PBE0-D3(BJ)": 72.6, "r²SCAN-D4": 70.7, "LC-ωPBE-D3(BJ)": 69.8, "ωB97M-V in C-PCM": 83.2}, "energy_without_thermal_terms_by_ωB97M-V_kJ_per_mol": -30.0, "centre": "Si2", "centre's_charge": 1.89, "centre's_neighbours": [{"atoms": "Si2–O10", "group": "O(Si), which leaves", "length_ang": 1.637, "bond_order": 0.7, "charge": -1.01, "hydrogen_bonds_accepted": 0}, {"atoms": "Si2–O1", "group": "OH", "length_ang": 1.725, "bond_order": 0.59, "charge": -0.84, "hydrogen_bonds_accepted": 1, "angle_from_the_leaving_atom": 93}, {"atoms": "Si2–O3", "group": "OH", "length_ang": 1.664, "bond_order": 0.71, "charge": -0.86, "hydrogen_bonds_accepted": 2, "angle_from_the_leaving_atom": 119}, {"atoms": "Si2–O4", "group": "O(Si)", "length_ang": 1.637, "bond_order": 0.71, "charge": -1.0, "hydrogen_bonds_accepted": 0, "angle_from_the_leaving_atom": 118}, {"atoms": "Si2–O15", "group": "O(P)", "length_ang": 2.107, "bond_order": 0.28, "charge": -0.96, "hydrogen_bonds_accepted": 0, "angle_from_the_leaving_atom": 84}], "other_changing_bonds": [{"atoms": "O1–H35", "length_ang": 1.446, "bond_order": 0.23}, {"atoms": "O17–H35", "length_ang": 1.058, "bond_order": 0.59}]}, {"point": "intermediate 1", "what": "an adduct", "molecules": "Si₄H₁₁PO₁₀ + H₃O⁺ + 3 H₂O", "free_energy_at_25_C_kJ_per_mol": {"ωB97M-V": 54.2, "PBE0-D3(BJ)": 56.5, "r²SCAN-D4": 55.3, "LC-ωPBE-D3(BJ)": 53.4, "ωB97M-V in C-PCM": 67.7}, "energy_without_thermal_terms_by_ωB97M-V_kJ_per_mol": -44.3, "centre": "Si2", "centre's_charge": 1.9, "centre's_neighbours": [{"atoms": "Si2–O10", "group": "O(Si), which leaves", "length_ang": 1.638, "bond_order": 0.7, "charge": -1.01, "hydrogen_bonds_accepted": 0}, {"atoms": "Si2–O1", "group": "OH", "length_ang": 1.66, "bond_order": 0.71, "charge": -0.84, "hydrogen_bonds_accepted": 1, "angle_from_the_leaving_atom": 121}, {"atoms": "Si2–O3", "group": "OH₂", "length_ang": 1.989, "bond_order": 0.35, "charge": -0.7, "hydrogen_bonds_accepted": 0, "angle_from_the_leaving_atom": 84}, {"atoms": "Si2–O4", "group": "O(Si)", "length_ang": 1.634, "bond_order": 0.7, "charge": -1.01, "hydrogen_bonds_accepted": 0, "angle_from_the_leaving_atom": 119}, {"atoms": "Si2–O15", "group": "O(P)", "length_ang": 1.748, "bond_order": 0.53, "charge": -0.97, "hydrogen_bonds_accepted": 0, "angle_from_the_leaving_atom": 94}], "imaginary_modes_counted_as_real_per_cm": ["50i"]}, {"point": "saddle 2", "what": "Between the two ends of its descents, H37 moves from O1 to O18.", "unstable_mode_per_cm": "523i", "that_mode_mostly_changes": ["O1–H37", "O18–H37"], "free_energy_at_25_C_kJ_per_mol": {"ωB97M-V": 67.4, "PBE0-D3(BJ)": 61.7, "r²SCAN-D4": 61.5, "LC-ωPBE-D3(BJ)": 61.8, "ωB97M-V in C-PCM": 86.1}, "energy_without_thermal_terms_by_ωB97M-V_kJ_per_mol": -28.6, "note": "By ωB97M-V, with the thermal terms, it lies under a neighbouring minimum, and so is no barrier from that side.", "centre": "Si2", "centre's_charge": 1.88, "centre's_neighbours": [{"atoms": "Si2–O10", "group": "O(Si), which leaves", "length_ang": 1.645, "bond_order": 0.71, "charge": -1.01, "hydrogen_bonds_accepted": 0}, {"atoms": "Si2–O1", "group": "OH", "length_ang": 1.8, "bond_order": 0.5, "charge": -0.79, "hydrogen_bonds_accepted": 1, "angle_from_the_leaving_atom": 93}, {"atoms": "Si2–O3", "group": "OH", "length_ang": 1.688, "bond_order": 0.66, "charge": -0.85, "hydrogen_bonds_accepted": 2, "angle_from_the_leaving_atom": 122}, {"atoms": "Si2–O4", "group": "O(Si)", "length_ang": 1.65, "bond_order": 0.69, "charge": -1.01, "hydrogen_bonds_accepted": 0, "angle_from_the_leaving_atom": 118}, {"atoms": "Si2–O15", "group": "O(P)", "length_ang": 1.848, "bond_order": 0.44, "charge": -0.96, "hydrogen_bonds_accepted": 0, "angle_from_the_leaving_atom": 90}], "other_changing_bonds": [{"atoms": "O1–H37", "length_ang": 1.258, "bond_order": 0.38}, {"atoms": "O18–H37", "length_ang": 1.171, "bond_order": 0.46}]}, {"point": "intermediate 2", "what": "an adduct", "molecules": "Si₄H₁₁PO₁₀ + H₃O⁺ + 3 H₂O", "free_energy_at_25_C_kJ_per_mol": {"ωB97M-V": 67.7, "PBE0-D3(BJ)": 63.9, "r²SCAN-D4": 63.2, "LC-ωPBE-D3(BJ)": 66.5, "ωB97M-V in C-PCM": 76.8}, "energy_without_thermal_terms_by_ωB97M-V_kJ_per_mol": -36.3, "centre": "Si2", "centre's_charge": 1.87, "centre's_neighbours": [{"atoms": "Si2–O10", "group": "O(Si), which leaves", "length_ang": 1.714, "bond_order": 0.6, "charge": -1.03, "hydrogen_bonds_accepted": 0}, {"atoms": "Si2–O1", "group": "OH", "length_ang": 1.68, "bond_order": 0.69, "charge": -0.86, "hydrogen_bonds_accepted": 1, "angle_from_the_leaving_atom": 93}, {"atoms": "Si2–O3", "group": "OH", "length_ang": 1.685, "bond_order": 0.68, "charge": -0.83, "hydrogen_bonds_accepted": 1, "angle_from_the_leaving_atom": 93}, {"atoms": "Si2–O4", "group": "O(Si)", "length_ang": 1.677, "bond_order": 0.64, "charge": -1.01, "hydrogen_bonds_accepted": 1, "angle_from_the_leaving_atom": 96}, {"atoms": "Si2–O14", "group": "O(P)", "length_ang": 1.865, "bond_order": 0.42, "charge": -0.96, "hydrogen_bonds_accepted": 0, "angle_from_the_leaving_atom": 176}]}, {"point": "saddle 3", "what": "Between the two ends of its descents, Si2–O10 breaks, H35 moves from O11 to O19 and H39 moves from O16 to O10.", "unstable_mode_per_cm": "598i", "that_mode_mostly_changes": ["O10–H39", "O16–H39"], "free_energy_at_25_C_kJ_per_mol": {"ωB97M-V": 75.7, "PBE0-D3(BJ)": 72.6, "r²SCAN-D4": 68.7, "LC-ωPBE-D3(BJ)": 71.8, "ωB97M-V in C-PCM": 85.2}, "energy_without_thermal_terms_by_ωB97M-V_kJ_per_mol": -16.1, "centre": "Si2", "centre's_charge": 1.87, "centre's_neighbours": [{"atoms": "Si2–O10", "group": "O(Si), which leaves", "length_ang": 1.871, "bond_order": 0.42, "charge": -0.91, "hydrogen_bonds_accepted": 1}, {"atoms": "Si2–O1", "group": "OH", "length_ang": 1.651, "bond_order": 0.73, "charge": -0.88, "hydrogen_bonds_accepted": 0, "angle_from_the_leaving_atom": 87}, {"atoms": "Si2–O3", "group": "OH", "length_ang": 1.664, "bond_order": 0.72, "charge": -0.88, "hydrogen_bonds_accepted": 1, "angle_from_the_leaving_atom": 90}, {"atoms": "Si2–O4", "group": "O(Si)", "length_ang": 1.653, "bond_order": 0.67, "charge": -1.01, "hydrogen_bonds_accepted": 0, "angle_from_the_leaving_atom": 91}, {"atoms": "Si2–O15", "group": "O(P)", "length_ang": 1.811, "bond_order": 0.47, "charge": -0.96, "hydrogen_bonds_accepted": 0, "angle_from_the_leaving_atom": 177}], "other_changing_bonds": [{"atoms": "O10–H39", "length_ang": 1.219, "bond_order": 0.4}, {"atoms": "O11–H35", "length_ang": 1.074, "bond_order": 0.57}, {"atoms": "O16–H39", "length_ang": 1.204, "bond_order": 0.42}, {"atoms": "O19–H35", "length_ang": 1.395, "bond_order": 0.26}]}, {"point": "the products' complex", "molecules": "Si₄H₁₁PO₁₀ + H₃O⁺ + 3 H₂O", "free_energy_at_25_C_kJ_per_mol": {"ωB97M-V": 46.5, "PBE0-D3(BJ)": 34.4, "r²SCAN-D4": 38.3, "LC-ωPBE-D3(BJ)": 44.1, "ωB97M-V in C-PCM": 56.6}, "energy_without_thermal_terms_by_ωB97M-V_kJ_per_mol": -53.0, "centre": "Si2", "centre's_charge": 1.96, "centre's_neighbours": [{"atoms": "Si2–O10", "group": "OH(Si), which leaves", "length_ang": 3.713, "bond_order": 0, "charge": -0.88, "hydrogen_bonds_accepted": 1}, {"atoms": "Si2–O1", "group": "OH", "length_ang": 1.63, "bond_order": 0.76, "charge": -0.87, "hydrogen_bonds_accepted": 1}, {"atoms": "Si2–O3", "group": "OH", "length_ang": 1.624, "bond_order": 0.77, "charge": -0.89, "hydrogen_bonds_accepted": 1}, {"atoms": "Si2–O4", "group": "O(Si)", "length_ang": 1.609, "bond_order": 0.75, "charge": -1.01, "hydrogen_bonds_accepted": 0}, {"atoms": "Si2–O15", "group": "O(P)", "length_ang": 1.648, "bond_order": 0.66, "charge": -0.97, "hydrogen_bonds_accepted": 0}]}], "barrier": {"at_25_C_kJ_per_mol": {"ωB97M-V": 75.7, "PBE0-D3(BJ)": 72.6, "r²SCAN-D4": 70.7, "LC-ωPBE-D3(BJ)": 71.8, "ωB97M-V in C-PCM": 86.1}, "range_over_the_methods_kJ_per_mol": 15.4, "that_range_as_percent_of_ωB97M-V's_barrier": 20, "by_ωB97M-V_it_runs": "from the separate reactants to saddle 3", "its_parts_by_ωB97M-V_kJ_per_mol": {"energy_in_a_vacuum": -18.0, "the_continuum": 1.8, "zero_point_energy": 14.5, "thermal_enthalpy": -10.6, "minus_T_times_entropy": 88.0}, "the_same_rise_by_the_structures'_B3LYP-D4_kJ_per_mol": 73.2}, "rates": [{"celsius": 25, "barrier_by_ωB97M-V_kJ_per_mol": 75.7, "log10_of_the_rate_per_second_with_1_mol_per_L_of_etchant_with_its_parts_together": {"ωB97M-V": -0.5, "PBE0-D3(BJ)": 0.1, "r²SCAN-D4": 0.4, "LC-ωPBE-D3(BJ)": 0.2, "ωB97M-V in C-PCM": -2.3}}, {"celsius": 80, "barrier_by_ωB97M-V_kJ_per_mol": 90.6, "log10_of_the_rate_per_second_with_1_mol_per_L_of_etchant_with_its_parts_together": {"ωB97M-V": -0.5, "PBE0-D3(BJ)": -0.1, "r²SCAN-D4": 0.2, "LC-ωPBE-D3(BJ)": 0.0, "ωB97M-V in C-PCM": -2.1}}, {"celsius": 160, "barrier_by_ωB97M-V_kJ_per_mol": 111.8, "log10_of_the_rate_per_second_with_1_mol_per_L_of_etchant_with_its_parts_together": {"ωB97M-V": -0.5, "PBE0-D3(BJ)": -0.2, "r²SCAN-D4": 0.0, "LC-ωPBE-D3(BJ)": -0.1, "ωB97M-V in C-PCM": -1.8}}], "another_path": {"mechanism": "associative: the centre takes a new group, and the bond breaks afterwards", "points": ["the reactants' complex", "saddle 1", "intermediate 1", "saddle 2", "intermediate 2", {"point": "saddle 4", "what": "Between the two ends of its descents, H39 moves from O16 to O10.", "unstable_mode_per_cm": "532i", "that_mode_mostly_changes": ["O10–H39", "O16–H39"], "free_energy_at_25_C_kJ_per_mol": {"ωB97M-V": 79.4, "PBE0-D3(BJ)": 75.3, "r²SCAN-D4": 72.5, "LC-ωPBE-D3(BJ)": 74.7, "ωB97M-V in C-PCM": 95.0}, "energy_without_thermal_terms_by_ωB97M-V_kJ_per_mol": -20.5, "centre": "Si2", "centre's_charge": 1.87, "centre's_neighbours": [{"atoms": "Si2–O10", "group": "O(Si), which leaves", "length_ang": 1.862, "bond_order": 0.43, "charge": -0.92, "hydrogen_bonds_accepted": 1}, {"atoms": "Si2–O1", "group": "OH", "length_ang": 1.652, "bond_order": 0.73, "charge": -0.88, "hydrogen_bonds_accepted": 0, "angle_from_the_leaving_atom": 87}, {"atoms": "Si2–O3", "group": "OH", "length_ang": 1.679, "bond_order": 0.68, "charge": -0.85, "hydrogen_bonds_accepted": 1, "angle_from_the_leaving_atom": 89}, {"atoms": "Si2–O4", "group": "O(Si)", "length_ang": 1.657, "bond_order": 0.67, "charge": -1.01, "hydrogen_bonds_accepted": 0, "angle_from_the_leaving_atom": 90}, {"atoms": "Si2–O15", "group": "O(P)", "length_ang": 1.787, "bond_order": 0.51, "charge": -0.97, "hydrogen_bonds_accepted": 0, "angle_from_the_leaving_atom": 177}], "other_changing_bonds": [{"atoms": "O10–H39", "length_ang": 1.231, "bond_order": 0.39}, {"atoms": "O16–H39", "length_ang": 1.188, "bond_order": 0.44}]}, {"point": "intermediate 3", "what": "an adduct", "molecules": "Si₄H₁₁PO₁₀ + H₃O⁺ + 3 H₂O", "free_energy_at_25_C_kJ_per_mol": {"ωB97M-V": 76.2, "PBE0-D3(BJ)": 75.6, "r²SCAN-D4": 75.1, "LC-ωPBE-D3(BJ)": 74.2, "ωB97M-V in C-PCM": 85.9}, "energy_without_thermal_terms_by_ωB97M-V_kJ_per_mol": -26.5, "centre": "Si2", "centre's_charge": 1.88, "centre's_neighbours": [{"atoms": "Si2–O10", "group": "OH(Si), which leaves", "length_ang": 1.982, "bond_order": 0.34, "charge": -0.85, "hydrogen_bonds_accepted": 0}, {"atoms": "Si2–O1", "group": "OH", "length_ang": 1.644, "bond_order": 0.74, "charge": -0.88, "hydrogen_bonds_accepted": 0, "angle_from_the_leaving_atom": 83}, {"atoms": "Si2–O3", "group": "OH", "length_ang": 1.666, "bond_order": 0.7, "charge": -0.85, "hydrogen_bonds_accepted": 1, "angle_from_the_leaving_atom": 87}, {"atoms": "Si2–O4", "group": "O(Si)", "length_ang": 1.645, "bond_order": 0.69, "charge": -1.01, "hydrogen_bonds_accepted": 0, "angle_from_the_leaving_atom": 88}, {"atoms": "Si2–O15", "group": "O(P)", "length_ang": 1.749, "bond_order": 0.54, "charge": -0.97, "hydrogen_bonds_accepted": 0, "angle_from_the_leaving_atom": 176}]}, {"point": "saddle 5", "what": "Between the two ends of its descents, Si2–O10 breaks.", "unstable_mode_per_cm": "97i", "that_mode_mostly_changes": ["Si2–O10"], "free_energy_at_25_C_kJ_per_mol": {"ωB97M-V": 77.1, "PBE0-D3(BJ)": 77.6, "r²SCAN-D4": 77.6, "LC-ωPBE-D3(BJ)": 77.1, "ωB97M-V in C-PCM": 86.7}, "energy_without_thermal_terms_by_ωB97M-V_kJ_per_mol": -25.0, "centre": "Si2", "centre's_charge": 1.9, "centre's_neighbours": [{"atoms": "Si2–O10", "group": "OH(Si), which leaves", "length_ang": 2.269, "bond_order": 0.2, "charge": -0.87, "hydrogen_bonds_accepted": 0}, {"atoms": "Si2–O1", "group": "OH", "length_ang": 1.632, "bond_order": 0.76, "charge": -0.88, "hydrogen_bonds_accepted": 0, "angle_from_the_leaving_atom": 79}, {"atoms": "Si2–O3", "group": "OH", "length_ang": 1.649, "bond_order": 0.73, "charge": -0.85, "hydrogen_bonds_accepted": 1, "angle_from_the_leaving_atom": 82}, {"atoms": "Si2–O4", "group": "O(Si)", "length_ang": 1.627, "bond_order": 0.71, "charge": -1.01, "hydrogen_bonds_accepted": 0, "angle_from_the_leaving_atom": 84}, {"atoms": "Si2–O15", "group": "O(P)", "length_ang": 1.704, "bond_order": 0.59, "charge": -0.97, "hydrogen_bonds_accepted": 0, "angle_from_the_leaving_atom": 176}]}, "the products' complex"], "barrier_at_25_C_kJ_per_mol": {"ωB97M-V": 79.4, "PBE0-D3(BJ)": 77.6, "r²SCAN-D4": 77.6, "LC-ωPBE-D3(BJ)": 77.1, "ωB97M-V in C-PCM": 95.0}}, "net_reaction": {"about": "That bond's reaction with the neutral reagent, between separate molecules in the continuum with no explicit water, each at 1 mol/L but for water, which is pure. Against eight measured equilibria, ωB97M-V's net reactions are 28 kJ/mol (109%) too favourable for the four in which HF replaces a borate's OH, and 6 (47%) off on average for the rest.", "smiles": "O=P(O)(O)O + O[Si]1(O)O[SiH2]O[SiH2]O[SiH2]O1 >> O=P(O)(O)O[Si](O)(O)O[SiH2]O[SiH2]O[SiH2]O", "free_energy_at_25_C_kJ_per_mol": {"ωB97M-V": 24.2, "PBE0-D3(BJ)": 17.9, "r²SCAN-D4": 19.2, "LC-ωPBE-D3(BJ)": 21.2, "CCSD(T)": 27.4, "ωB97M-V in C-PCM": 27.1}, "energy_without_thermal_terms_by_ωB97M-V_kJ_per_mol": -37.3}, "other_saddles_or_held_points": {"about": "These are the structures' own B3LYP-D4 energies, with no thermal terms, above the reactants' complex. None is on the paths above.", "list": [{"between": ["the reactants' complex", "intermediate 2"], "is_a_saddle": true, "energy_kJ_per_mol": 57.4, "changing_bonds_ang": ["Si–O 2.37"]}, {"between": ["the products' complex", "an adduct"], "is_a_saddle": true, "energy_kJ_per_mol": 66.1, "changing_bonds_ang": ["Si–O 2.08", "O–H 1.21", "O–H 1.21"]}, {"between": ["intermediate 1", "an adduct"], "is_a_saddle": true, "energy_kJ_per_mol": 69.7, "changing_bonds_ang": ["O–H 1.20", "O–H 1.22"]}]}, "starts_in_the_search": 10028, "series": ["Si(OH)₂ in a ring of O and SiH₂, in which what changes is the ring's size", "Si(OH)₂–O in the ring Si(OH)₂O(SiH₂O)₃ with each etchant"], "structures_ang": {"the separate cluster": ["O -2.211 0.746 1.467", "Si -0.635 1.121 1.252", "O -0.137 2.342 2.213", "O -0.339 1.629 -0.256", "Si 0.154 1.433 -1.803", "O 0.907 -0.010 -1.973", "Si 0.904 -1.643 -1.851", "O 0.409 -2.089 -0.355", "Si 0.445 -1.830 1.262", "O 0.181 -0.243 1.573", "H -2.886 1.430 1.338", "H -0.275 2.275 3.170", "H -1.032 1.480 -2.681", "H 1.126 2.494 -2.123", "H -0.047 -2.215 -2.824", "H 2.286 -2.110 -2.078", "H 1.777 -2.171 1.799", "H -0.627 -2.641 1.869"], "the reactants' complex": ["O 1.639 0.018 0.717", "Si 2.034 0.085 -0.866", "O 3.300 -0.908 -1.094", "O 0.776 -0.410 -1.793", "Si -0.409 0.173 -2.794", "O -0.862 1.660 -2.320", "Si -0.852 3.230 -1.880", "O 0.608 3.629 -1.255", "Si 2.177 3.240 -1.010", "O 2.373 1.624 -1.221", "O -2.584 2.266 1.971", "P -1.662 1.023 1.673", "O -0.221 1.632 1.584", "O -2.037 0.243 0.459", "O -1.818 0.238 3.014", "O -2.061 -2.290 0.449", "O 1.250 -2.418 1.700", "O 0.106 -3.018 -0.763", "O -1.157 -2.286 2.894", "H 1.532 -0.878 1.150", "H 3.570 -1.153 -1.992", "H 0.135 0.241 -4.165", "H -1.551 -0.751 -2.691", "H -1.875 3.436 -0.836", "H -1.107 4.066 -3.070", "H 2.537 3.606 0.373", "H 3.020 3.923 -2.009", "H -2.599 2.952 1.279", "H 0.500 0.999 1.268", "H 0.112 -3.798 -1.340", "H -1.257 -2.617 -0.086", "H -2.075 -1.260 0.380", "H -1.828 -2.453 1.418", "H 2.035 -2.891 2.018", "H 0.975 -2.864 0.868", "H 0.385 -2.261 -1.317", "H -1.552 -0.739 3.005", "H -0.202 -2.404 2.651", "H -1.353 -2.886 3.631"], "saddle 1": ["O -1.639 -1.043 2.344", "Si -0.928 -0.764 0.797", "O -1.712 -1.969 -0.041", "O -1.427 0.785 0.624", "Si -1.413 2.046 -0.415", "O 0.119 2.503 -0.825", "Si 1.712 2.252 -0.515", "O 1.904 1.217 0.756", "Si 2.072 -0.413 1.014", "O 0.593 -1.035 1.338", "O -1.443 -1.603 -2.723", "P 0.030 -1.142 -2.377", "O 0.536 -0.301 -3.565", "O 0.968 -2.387 -2.411", "O 0.025 -0.431 -1.052", "O -0.005 2.163 -3.817", "O -0.486 0.142 4.223", "O 0.596 2.170 3.156", "O 0.268 -4.096 -0.607", "H -2.591 -0.873 2.421", "H 0.195 -0.442 4.603", "H -2.127 1.709 -1.660", "H -2.050 3.177 0.284", "H 2.352 1.685 -1.716", "H 2.306 3.541 -0.118", "H 2.883 -0.576 2.233", "H 2.707 -1.044 -0.155", "H -1.906 -1.853 -1.885", "H 0.265 0.694 -3.647", "H -0.533 -3.640 -0.284", "H -0.020 2.547 -2.921", "H -2.400 -2.444 0.452", "H -0.890 2.329 -4.179", "H 1.118 1.928 2.364", "H -0.977 -0.385 3.448", "H -0.005 0.970 3.809", "H 1.213 2.636 3.743", "H -0.047 -4.940 -0.970", "H 0.738 -3.110 -1.725"], "intermediate 1": ["O -1.437 -1.740 -0.025", "Si -0.303 -0.760 0.689", "O -0.234 -2.122 2.136", "O 1.277 -1.050 0.393", "Si 2.826 -0.678 0.752", "O 2.897 0.734 1.573", "Si 2.470 2.288 1.843", "O 0.842 2.453 1.838", "Si -0.647 1.876 2.193", "O -0.705 0.263 1.904", "O 0.756 -0.276 -2.653", "P 0.209 0.946 -1.824", "O 1.529 1.611 -1.254", "O -0.644 1.866 -2.623", "O -0.513 0.443 -0.562", "O 1.097 -1.075 4.127", "O -3.258 1.277 -2.320", "O -1.086 -1.548 -4.100", "O -2.828 -1.202 -2.149", "H -1.722 -2.538 0.445", "H 0.196 -2.962 1.901", "H 3.589 -0.578 -0.507", "H 3.385 -1.726 1.629", "H 2.983 2.652 3.180", "H 3.028 3.165 0.797", "H -0.921 2.059 3.632", "H -1.625 2.598 1.358", "H 0.087 -0.745 -3.231", "H 2.112 2.021 -1.916", "H -2.329 1.614 -2.424", "H 0.258 -1.770 2.946", "H 1.515 -1.704 4.736", "H 0.529 -0.523 4.689", "H -3.046 -0.177 -2.175", "H -3.591 1.671 -1.498", "H -0.867 -2.467 -4.329", "H -1.320 -1.116 -4.938", "H -2.212 -1.382 -2.925", "H -2.298 -1.397 -1.307"], "saddle 2": ["O -1.116 -0.534 2.331", "Si 0.139 -0.551 1.040", "O -0.557 -1.981 0.475", "O -0.361 0.913 0.467", "Si 0.236 2.162 -0.405", "O 1.802 2.450 -0.019", "Si 3.345 1.909 0.059", "O 3.521 0.846 1.292", "Si 3.012 -0.519 2.041", "O 1.372 -0.562 2.128", "O 3.110 -1.610 -1.911", "P 1.562 -1.481 -1.636", "O 1.057 -2.953 -1.358", "O 0.965 -0.885 -2.872", "O 1.347 -0.674 -0.353", "O -2.687 -1.185 -1.126", "O -3.562 2.538 1.139", "O -3.300 -0.066 1.380", "O -1.419 -0.235 -3.145", "H -0.935 0.073 3.065", "H -4.196 2.930 1.760", "H 0.129 1.886 -1.851", "H -0.543 3.359 -0.033", "H 3.715 1.267 -1.217", "H 4.207 3.069 0.355", "H 3.512 -0.480 3.427", "H 3.526 -1.700 1.317", "H 3.639 -1.969 -1.176", "H 0.358 -2.925 -0.649", "H -1.964 -0.585 -2.344", "H -3.315 -1.868 -1.414", "H -1.107 -2.450 1.123", "H -1.956 -1.664 -0.673", "H -3.262 -0.417 0.457", "H -2.729 3.011 1.300", "H -3.406 0.934 1.302", "H -2.262 -0.282 1.877", "H -1.474 0.738 -3.141", "H -0.403 -0.507 -3.011"], "intermediate 2": ["O 1.863 1.488 0.385", "Si 0.208 1.197 0.372", "O -0.742 1.030 1.754", "O -0.473 0.688 -1.073", "Si 0.150 0.328 -2.552", "O 0.862 1.657 -3.191", "Si 0.873 3.296 -3.278", "O -0.268 3.919 -2.288", "Si -0.999 3.833 -0.813", "O -0.183 2.856 0.191", "O 1.856 -1.657 2.670", "P 1.810 -1.440 1.124", "O 3.158 -0.723 0.785", "O 0.642 -0.589 0.688", "O 1.778 -2.818 0.442", "O -1.979 -1.157 2.208", "O -0.117 -3.389 -1.061", "O -2.100 -1.623 -0.348", "O -0.375 -2.809 3.497", "H 2.115 2.417 0.275", "H -1.239 1.830 1.986", "H 1.185 -0.717 -2.442", "H -0.981 -0.099 -3.397", "H 0.557 3.704 -4.661", "H 2.212 3.764 -2.863", "H -2.380 3.347 -1.035", "H -1.007 5.195 -0.241", "H 1.052 -2.130 3.048", "H 2.954 0.243 0.591", "H -2.975 -1.701 -0.761", "H -2.104 -1.465 1.247", "H -1.461 -0.272 2.118", "H -1.389 -1.820 2.689", "H -0.875 -2.788 -0.854", "H 0.097 -3.231 -1.994", "H -1.727 -0.772 -0.662", "H 0.979 -3.037 -0.228", "H -0.443 -3.737 3.213", "H -0.534 -2.817 4.456"], "saddle 3": ["O -2.281 -0.058 -0.271", "Si -0.796 0.660 -0.343", "O -0.519 2.167 -0.992", "O 0.533 -0.165 0.187", "Si 1.032 -1.718 0.241", "O -0.305 -2.684 0.408", "Si -1.448 -3.412 -0.541", "O -1.566 -2.629 -1.970", "Si -1.592 -1.217 -2.800", "O -0.619 -0.100 -2.043", "O 1.089 2.352 2.413", "P -0.244 1.618 2.561", "O -0.010 0.270 3.283", "O -1.049 2.599 3.493", "O -1.036 1.434 1.276", "O 1.535 0.390 -3.038", "O 2.277 2.303 -1.362", "O -1.524 -1.712 2.858", "O 3.027 1.513 1.135", "H -2.763 0.049 0.562", "H -0.619 2.214 -1.955", "H 1.734 -2.083 -1.006", "H 1.873 -1.903 1.434", "H -2.723 -3.350 0.197", "H -1.034 -4.799 -0.820", "H -0.967 -1.457 -4.115", "H -2.972 -0.725 -2.931", "H -2.424 -1.435 2.623", "H -0.665 -0.517 3.107", "H -1.958 2.326 3.710", "H 2.117 -0.387 -2.964", "H 1.948 1.115 -2.477", "H 2.872 1.802 0.198", "H 1.350 2.545 -1.146", "H 1.921 1.951 1.864", "H 2.692 3.108 -1.712", "H -1.179 -2.164 2.062", "H 3.831 1.971 1.428", "H 0.464 0.126 -2.556"], "the products' complex": ["O -3.105 0.798 0.282", "Si -1.783 -0.151 0.173", "O -1.541 -0.764 -1.312", "O -1.808 -1.391 1.198", "Si -1.528 -1.897 2.743", "O 0.041 -1.621 3.107", "Si 1.557 -1.421 2.508", "O 1.604 -1.949 0.957", "Si 1.217 -3.109 -0.136", "O 0.630 -2.415 -1.512", "O -0.398 3.210 1.431", "P 0.153 2.231 0.364", "O -0.372 2.755 -1.012", "O 1.631 2.114 0.479", "O -0.526 0.825 0.597", "O 3.201 0.614 -0.755", "O -0.346 1.014 -2.931", "O -2.942 3.274 1.561", "O 1.966 -0.405 -2.717", "H -3.979 0.466 0.023", "H -1.242 -0.137 -2.026", "H -2.368 -1.125 3.677", "H -1.815 -3.341 2.781", "H 2.478 -2.224 3.337", "H 1.908 0.008 2.522", "H 0.199 -3.999 0.463", "H 2.438 -3.827 -0.544", "H -3.323 3.983 1.019", "H -0.303 2.133 -1.813", "H 3.951 1.153 -1.062", "H -0.232 -1.933 -1.470", "H 2.528 1.242 -0.253", "H 2.729 0.207 -1.587", "H -0.627 1.285 -3.818", "H 0.535 0.569 -3.022", "H -1.428 3.290 1.490", "H -3.166 2.438 1.095", "H 1.548 -1.234 -2.364", "H 2.519 -0.666 -3.471"], "saddle 4": ["O -2.265 -0.312 -0.092", "Si -0.857 0.545 -0.193", "O -0.751 2.104 -0.807", "O 0.576 -0.173 0.226", "Si 1.180 -1.688 0.258", "O -0.084 -2.744 0.453", "Si -1.204 -3.522 -0.482", "O -1.401 -2.723 -1.895", "Si -1.586 -1.297 -2.682", "O -0.695 -0.113 -1.927", "O 0.983 2.359 2.444", "P -0.223 1.504 2.685", "O 0.184 0.166 3.372", "O -1.202 2.161 3.753", "O -1.084 1.239 1.438", "O 1.367 0.579 -2.987", "O 3.043 1.675 -1.197", "O -1.293 -1.901 2.964", "O 1.404 3.237 0.131", "H -2.715 -0.285 0.765", "H -0.777 2.169 -1.775", "H 1.873 -1.997 -1.009", "H 2.067 -1.824 1.425", "H -2.463 -3.560 0.284", "H -0.709 -4.874 -0.801", "H -0.991 -1.445 -4.024", "H -3.010 -0.932 -2.755", "H -1.225 -2.554 3.679", "H -0.430 -0.641 3.248", "H -1.515 3.055 3.527", "H 2.001 0.985 -2.325", "H 1.178 1.262 -3.652", "H 0.539 2.945 -0.304", "H 3.796 2.123 -1.619", "H 2.116 2.680 -0.321", "H 3.438 0.990 -0.630", "H -0.923 -2.342 2.174", "H 1.305 2.906 1.118", "H 0.351 0.243 -2.470"], "intermediate 3": ["O -2.256 -0.306 -0.121", "Si -0.864 0.569 -0.148", "O -0.756 2.093 -0.812", "O 0.566 -0.177 0.174", "Si 1.170 -1.695 0.222", "O -0.097 -2.740 0.444", "Si -1.237 -3.517 -0.468", "O -1.420 -2.737 -1.895", "Si -1.633 -1.345 -2.723", "O -0.733 -0.128 -1.999", "O 0.965 2.397 2.458", "P -0.213 1.510 2.708", "O 0.228 0.174 3.369", "O -1.211 2.129 3.777", "O -1.074 1.230 1.457", "O 1.449 0.579 -3.050", "O 3.101 1.730 -1.110", "O -1.250 -1.891 2.991", "O 1.410 3.260 0.133", "H -2.734 -0.316 0.721", "H -0.800 2.151 -1.779", "H 1.844 -2.014 -1.052", "H 2.067 -1.815 1.381", "H -2.494 -3.514 0.300", "H -0.768 -4.883 -0.766", "H -1.052 -1.511 -4.068", "H -3.051 -0.962 -2.761", "H -1.176 -2.546 3.703", "H -0.383 -0.640 3.261", "H -1.556 3.012 3.554", "H 2.046 0.991 -2.381", "H 1.316 1.257 -3.732", "H 0.556 2.971 -0.314", "H 3.872 2.185 -1.488", "H 2.138 2.698 -0.304", "H 3.471 1.039 -0.534", "H -0.899 -2.334 2.194", "H 1.298 2.941 1.118", "H 0.161 0.157 -2.458"], "saddle 5": ["O -2.204 0.112 -0.488", "Si -0.766 0.733 -0.030", "O -0.319 2.251 -0.497", "O 0.469 -0.297 0.217", "Si 0.856 -1.880 0.067", "O -0.553 -2.736 -0.062", "Si -1.633 -3.146 -1.248", "O -1.409 -2.182 -2.547", "Si -1.283 -0.682 -3.199", "O -0.366 0.289 -2.218", "O 0.884 1.770 3.015", "P -0.433 1.069 2.971", "O -0.313 -0.414 3.407", "O -1.480 1.676 3.992", "O -1.131 1.145 1.583", "O 2.149 0.708 -2.677", "O 3.466 1.309 -0.252", "O -1.937 -2.143 2.464", "O 1.822 2.897 0.952", "H -2.874 0.020 0.207", "H -0.181 2.388 -1.448", "H 1.672 -2.082 -1.145", "H 1.543 -2.314 1.293", "H -2.986 -2.981 -0.686", "H -1.372 -4.535 -1.669", "H -0.574 -0.816 -4.487", "H -2.621 -0.090 -3.359", "H -2.789 -1.743 2.225", "H -1.002 -1.089 3.044", "H -1.616 2.638 3.922", "H 2.290 1.472 -3.258", "H 2.618 0.928 -1.841", "H 2.526 2.288 0.530", "H 4.356 1.672 -0.395", "H 1.506 2.460 1.838", "H 3.604 0.488 0.251", "H -1.560 -2.461 1.621", "H 1.027 2.839 0.344", "H 0.616 0.439 -2.435"]}, "run_times": ["search by a learned potential (OrbMol-v2) plus a model of solvation (39 atoms): 842 s on 32 vCPUs (AMD EPYC).", "convergence of saddles, with the descents to their ends, by B3LYP-D4 in C-PCM water, in PySCF, 8 runs (39 atoms): 839 to 3,725 s each on 16 vCPUs (AMD EPYC, Intel Xeon).", "relaxation of the lowest candidates by B3LYP-D4 in C-PCM water, in PySCF, 9 runs (26 to 39 atoms): 198 to 2,159 s each on 16 vCPUs (AMD EPYC, Intel Xeon).", "vibrations by B3LYP-D4 in C-PCM water, in PySCF, 21 runs (26 to 39 atoms): 705 to 2,784 s each on 32 vCPUs (AMD EPYC, Intel Xeon).", "def2-TZVPD single points in PySCF, in four functionals in SMD water, and in ωB97M-V also in C-PCM and a vacuum, 16 runs (39 atoms): 1,124 to 1,767 s each on 16 vCPUs (AMD EPYC, Intel Xeon).", "search by a learned potential (OrbMol-v2) plus a model of solvation, 4 runs (18 to 26 atoms): 283 to 1,065 s each on 16 vCPUs (AMD EPYC, Intel Xeon).", "relaxation of the lowest candidates by B3LYP-D4 in C-PCM water, in PySCF, 3 runs (18 to 21 atoms): 169 to 342 s each on 8 vCPUs (AMD EPYC).", "vibrations by B3LYP-D4 in C-PCM water, in PySCF, 3 runs (18 to 21 atoms): 242 to 357 s each on 16 vCPUs (AMD EPYC, Intel Xeon).", "def2-TZVPD single points in PySCF, in four functionals in SMD water, and in ωB97M-V also in C-PCM and a vacuum, 4 runs (8 to 21 atoms): 177 to 501 s each on 4 vCPUs (AMD EPYC, Intel Xeon).", "search by a learned potential (OrbMol-v2) plus a model of solvation (8 atoms): 161 s on 4 vCPUs (AMD EPYC).", "relaxation of the lowest candidates by B3LYP-D4 in C-PCM water, in PySCF (8 atoms): 66 s on 4 vCPUs (AMD EPYC).", "vibrations by B3LYP-D4 in C-PCM water, in PySCF (8 atoms): 79 s on 4 vCPUs (AMD EPYC).", "def2-TZVPD single points in PySCF, in four functionals in SMD water, and in ωB97M-V also in C-PCM and a vacuum (26 atoms): 813 s on 8 vCPUs (AMD EPYC)."]}